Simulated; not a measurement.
{"formula": "ZrS3", "space_group": "P2_1/m", "property": "the optical frequencies, with the atoms that move in each", "method": {"name": "lattice dynamics at Γ, starting from the crystal as relaxed in r²SCAN", "program": "our DFT code", "run_in": "r²SCAN", "as_run": ["Our DFT code calculated the vibrations at Γ by perturbation theory in r²SCAN, for the relaxed crystal."], "in_general": "The harmonic frequencies at the zone centre of the primitive cell are calculated in the ground state's own method and magnetic order, for a metal or an insulator. They leave out the longitudinal shift, anharmonicity and the rest of the zone, so they can't show that a crystal is stable. Against 15 or more crystals' measurements, r²SCAN's and HSE06's highest frequency was typically 2 or 3% off, more if soft. Our DFT code gives the force constants, or VASP the forces on displaced atoms, from which our own scripts take them. The scripts impose the crystal's symmetry and the acoustic sum rule, and find the modes."}, "notes": ["Our DFT code calculated the vibrations at Γ by perturbation theory in r²SCAN, for the relaxed crystal."], "values": {"lowest_optical_vibration_at_Γ_in_cm⁻¹": 79, "highest_vibration_at_Γ_without_the_longitudinal_shift_in_cm⁻¹": 541}, "structure": {"cell": {"a": 5.185, "b": 3.65, "c": 9.248, "beta": 97.44}, "sites": [["Zr", "2e", 0.2152, 0.25, 0.3492], ["S", "2e", 0.0242, 0.25, 0.8217], ["S", "2e", 0.6257, 0.25, 0.8223], ["S", "2e", 0.7377, 0.25, 0.4472]], "relaxed_in": "r²SCAN", "starting_structure": "a calculated one from the Materials Project"}, "notes_on_the_results": {"notes": ["Optical vibrations at Γ in cm⁻¹, each with the element that has the largest share of its kinetic energy: 79 (75% S), 94 (54% Zr), 96 (90% S), 115 (56% S), 133 (100% S), 138 (100% S), 142 (51% S), 216 (98% S), 228 (99% S), 231 (68% S), 233 (86% S), 238 (51% S), 271 (76% S), 275 (77% S), 280 (73% S), 290 (59% S), 312 (94% S), 314 (78% S), 347 (72% S), 538 (99% S), 541 (99% S). In a polar crystal these are the transverse frequencies.", "Each element's frequency in cm⁻¹, if one of its atoms moved in every primitive cell, all in step, with the other atoms held, as a root mean square over sites and directions: Zr 198 and S 272. That leaves out the forces between an atom and its own copies, the nearest 3.6 Å away, so an atom that moved alone could be far faster. The root mean square of all the frequencies at Γ, with the three acoustic ones as zero, is 256 cm⁻¹."]}, "run_times": {"this_calculation": ["Our DFT code, r²SCAN DFPT Γ-point phonons with their ground state (8 atoms, 96 k-points): 12 s on 16 vCPUs (AMD EPYC)."]}}